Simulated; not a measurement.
{"formula": "Mg3IrAl3Si2", "space_group": "P-62m", "property": "electric field gradients and quadrupole couplings", "method": {"name": "r²SCAN", "program": "dft", "known_error": "These runs use's own PAW data, which differ from the ground state's."}, "notes": ["The gradients are for atoms at rest. Vzz is the tensor's principal value of largest size. A coupling is the size of eQVzz/h, for the isotope's tabulated quadrupole moment Q (Stone, IAEA, INDC(NDS)-0833, 2021).", "Spin–orbit coupling is left out, which can move the gradients at and beside Ir. In our tests it moved some heavy elements' by next to nothing, and Bi's in Bi₂Se₃ by over half."], "caution": "Some of these results are doubtful; see the notes after them.", "values": {"sites": {"Mg": {"Vzz_1e21_V_per_m2": -0.94, "asymmetry": 0.22, "isotope": "25Mg", "quadrupole_coupling_size_MHz": 4.53, "highest_NQR_line_MHz": 1.35}, "Ir": {"Vzz_1e21_V_per_m2": 7.76, "asymmetry": 0.0, "Vzz_axis": "along c", "isotope": "191Ir", "quadrupole_coupling_size_MHz": 153, "highest_NQR_line_MHz": 76.6}, "Al": {"Vzz_1e21_V_per_m2": 1.38, "asymmetry": 0.44, "isotope": "27Al", "quadrupole_coupling_size_MHz": 4.9, "highest_NQR_line_MHz": 1.42}, "Si": {"Vzz_1e21_V_per_m2": -0.01}}}, "structure": {"cell": {"a": 6.674, "c": 3.971}, "sites": [["Mg", "3f", 0.4048, 0, 0], ["Ir", "1a", 0, 0, 0], ["Al", "3g", 0.7559, 0, 0.5], ["Si", "2d", "1/3", "2/3", 0.5]], "relaxed_in": "r²SCAN", "starting_structure": "a calculated one from the Alexandria database"}, "ground_state": {"method": "r²SCAN", "program": "dft", "energy_above_hull_meV_per_atom": 60, "magnetic_order": "none"}, "notes_on_the_results": {"notes": ["At Ir, a coarser mesh of k-points changes the gradient by 8%.", "By Löwdin's projections in the DFT code, Ir's d orbitals hold 8.44 electrons, and dxy + dx²−y² − (dxz + dyz)/2 − dz² is +0.14, with z along the axis of Vzz. These counts move charge from anions to cations, so they compare only between sites with like neighbours, and to about 0.03 electron. A positive imbalance makes Vzz more positive, but uneven p orbitals, which aren't counted, often outweigh it.", "The gradient at Ir is less sure than the known error says.", "At Mg, Al and Si, a coarser mesh of k-points may change the gradient by up to a quarter, or by 0.04 × 10²¹ V/m² where it is small.", "At Si the asymmetry comes out as 0.00. Only Vzz is given as a value, and it shows only that the gradient is near zero, since in a metal so small a one may be mostly the k-mesh's noise."]}, "run_times": {"this_property": ["r²SCAN single point with electric field gradients (9 atoms, 3,024 k-points): 83 s on 4 vCPUs (Intel Xeon).", "r²SCAN single point with electric field gradients on a coarser k-mesh as a check (9 atoms, 1,600 k-points): 18 s on 4 vCPUs (Intel Xeon).", "r²SCAN single point (9 atoms, 832 k-points): 18 s on 4 vCPUs (AMD EPYC).", "Together these used 7.9 vCPU-minutes."]}}